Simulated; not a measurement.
{"formula": "Sr5CaAl2O8F2", "space_group": "Fmm2", "property": "piezoelectric response", "method": {"name": "r²SCAN, from the Berry phases and stresses of strained cells, the Born charges and the vibrations at Γ, at 0 K", "program": "dft", "known_error": "In our tests of r²SCAN on three crystals like wurtzite, d₃₃ was 2 to 20% from the measured one, and a soft crystal's coefficients, or those whose electrons' and atoms' parts largely cancel, can be much further off."}, "notes": ["The coefficients are the independent ones of one domain, in Voigt's notation, with x along a and y in the plane of a and b. e is for a held strain, and d for a free crystal. Both change sign in the inverted crystal.", "The remaining notes are on the crystal's structure and ground state.", "The gap in r²SCAN is typically 20 to 30% too narrow, by our tests."], "values": {"largest_longitudinal_e_C_per_m2": 0.34, "largest_longitudinal_d_pC_per_N": 2.6, "largest_shear_d_pC_per_N": 4.1, "size_of_hydrostatic_d_pC_per_N": 0.5, "largest_longitudinal_g_mV_m_per_N": 18.2, "largest_thickness_coupling_k2_percent": 0.5, "largest_shear_thickness_coupling_k2_percent": 0.8, "largest_clamped_film_e31f_C_per_m2": 0.37, "largest_harvesting_figure_GPa": 0.97, "e_C_per_m2": {"e15": -0.1, "e24": -0.2, "e31": -0.03, "e32": -0.25, "e33": 0.34}, "d_pC_per_N": {"d15": -1.9, "d24": -2.9, "d31": -0.2, "d32": -1.9, "d33": 2.6}, "elastic_constants_GPa": {"C11": 173, "C12": 70.0, "C13": 51.6, "C22": 213, "C23": 62.6, "C33": 180, "C44": 69.8, "C55": 51.1, "C66": 75.7}}, "structure": {"cell": {"a": 9.514, "b": 11.077, "c": 9.41}, "sites": [["Sr", "4a", 0, 0, 0], ["Sr", "8b", 0.25, 0.25, 0.0903], ["Sr", "8d", 0.1678, 0, 0.3359], ["Ca", "4a", 0, 0, 0.6623], ["Al", "8c", 0, 0.2497, 0.3366], ["O", "8c", 0, 0.1471, 0.4831], ["O", "8c", 0, 0.1466, 0.1934], ["O", "16e", 0.1418, 0.1473, 0.8327], ["F", "8d", 0.2441, 0, 0.5872]], "relaxed_in": "r²SCAN", "starting_structure": "a calculated one from the Materials Project"}, "ground_state": {"method": "r²SCAN", "program": "dft", "energy_above_hull_meV_per_atom": 9, "magnetic_order": "none"}, "notes_on_the_results": {"notes": ["The longitudinal e is largest in size along c, at +0.34 C/m². Of that, −0.03 comes from the electrons with the atoms held, and +0.37 from the atoms' shifts, to which the vibration at 182 cm⁻¹ (61% Sr and 27% O, by kinetic energy) gives +0.32.", "A plate's most nearly longitudinal thickness vibration has a coupling k² of up to 0.5%, with the plate's normal along c. Along it, the static permittivity with the cell held is 16.1, and the stiffness against stretching is 180 GPa. A shear thickness vibration's k² is up to 0.8%, with the normal along (x, y, z) = (0.00, 0.50, 0.87). Its motion is along (x, y, z) = (0.00, 0.83, −0.56), with an e of 0.28 C/m² in size and a stiffness at zero field of 67.2 GPa. The static permittivity along that normal is 16.1.", "In a film that its substrate holds in the plane, the transverse coefficient e₃₁,f, which is the charge on its faces for a stretch in the plane, is up to 0.37 C/m² in size, with the film's normal along c. With that normal, e₃₁,f is −0.37 C/m² for a stretch along (x, y, z) = (0.00, 1.00, 0.00), against −0.12 for one across that. Of the −0.37, +0.01 comes from the electrons with the atoms held, and −0.38 from the atoms' shifts, to which the vibration at 172 cm⁻¹ (61% Sr and 22% O, by kinetic energy) gives −0.23. The harvesting figure e₃₁,f²/ε is up to 0.97 GPa, with the normal along c, where the film's relative permittivity is 16.2.", "In size, the largest longitudinal d is 2.6 pC/N, along c. The largest voltage coefficient g of a plate with electrodes on its faces, which is d over the free crystal's permittivity, both along its normal, is 18.2 mV m/N, along c. The largest shear coefficient of any cut is 4.1 pC/N in size, with the field along (x, y, z) = (0.00, 0.52, 0.85), and the shear in a plane that contains the field. The hydrostatic coefficient, which is the polarisation that an equal pressure on all sides gives, is 0.5 pC/N in size. For a field along the polar axis, in whichever sense gives the larger result, the least of the three principal strain coefficients is −1.9 pC/N."]}, "run_times": {"this_property": ["r²SCAN DFPT Γ-point phonons, permittivity and Born charges with their ground state (18 atoms, 36 k-points, further k-points of its own for the field's response): 35 s on 16 vCPUs (AMD EPYC).", "r²SCAN single point with Berry-phase polarisation, 7 runs (18 atoms, 4×4×4 k-mesh): 19 to 24 s each on 4 vCPUs (AMD EPYC), summing to 2.5 min.", "Together these used 19 vCPU-minutes."]}}